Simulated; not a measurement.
{"formula": "Ba2Sr3Bi3", "space_group": "P6_3/mcm", "property": "relaxed structure and formation energy", "method": {"name": "r²SCAN+rVV10", "program": "our DFT code", "known_error": "On compounds with a large volume per atom in our tests, it missed measured formation enthalpies by 0.06 eV per atom and volumes by 1.7% on average. Its competing phases and elements may have used any of our builds. Put on one zero, their energies agreed within 0.13 meV per atom in nine of ten, but about one magnetic run in fifty ended in another state."}, "notes": ["A learned potential took the relaxation's first steps, and DFT finished it. No distortion of lower symmetry was looked for, except any that an order of spins or orbitals brings, so the crystal may be unstable against one.", "The values with spin–orbit coupling rest on a further run, with no atom moved and the spins started along c. All the others leave it out. In our tests on six compounds, our DFT code and VASP differed by 0.01 eV per atom on average in the coupling's effect on the formation energy.", "The hull is built from a list of measured and predicted phases of these elements, in the same method. Most of those were relaxed by a learned potential and then loosely by DFT, which in a few left the potential's cell as it was.", "Without spin–orbit coupling, which lowers free atoms of Tl, Pb, Bi and Po, the cohesive energy is too high.", "The states at the Fermi level are averaged over about 0.1 eV.", "The formation energy is relative to bcc Ba, fcc Sr (ferromagnetic in r²SCAN+rVV10, unlike the real metal; the moments lower that metal by about 8 meV per Sr atom) and rhombohedral Bi.", "Our list of phases has no other structure of this formula, so none was compared."], "caution": "Some of these results are doubtful; see the notes after them.", "values": {"formation_energy_eV_per_atom": -1.102, "energy_above_hull_meV_per_atom": 17, "cohesive_energy_eV_per_atom": 3.34, "band_gap_eV": 0.0, "states_at_fermi_level_per_eV_per_atom": 0.13, "unenhanced_sommerfeld_coefficient_mJ_per_K2_per_mol_of_atoms": 0.3, "density_g_per_cm3": 5.92, "volume_Å3_per_atom": 40.8, "magnetic_order": "ferromagnetic", "kind_of_order_is_decided_in_this_method": false, "net_moment_μB_per_formula_unit": 0.89, "formation_energy_with_spin_orbit_eV_per_atom": -1.084, "band_gap_with_spin_orbit_eV": 0.0, "states_at_fermi_level_with_spin_orbit_per_eV_per_atom": 0.12, "dimensions_of_bonding": 3, "is_polar": false, "nearest_neighbours_Å": {"Sr–Bi": 3.35, "Ba–Bi": 3.63}, "neighbours": {"Ba": "6 Bi at 3.63 Å, 2 Ba at 3.86 Å and 6 Sr at 4.23 Å", "Sr": "5 Bi (2 at 3.35, 1 at 3.58 and 2 at 4.08 Å), 4 Ba at 4.23 Å and 2 Sr at 4.32 Å", "Bi": "5 Sr (2 at 3.35, 1 at 3.58 and 2 at 4.08 Å) and 4 Ba at 3.63 Å"}, "lowest_mixture_of_other_formulas": [{"formula": "Sr5Bi3", "space_group": "P6_3/mcm", "share_of_atoms": 0.6, "formation_energy_eV_per_atom": -1.096, "structure_is_from": "the Materials Project"}, {"formula": "Ba5Bi3", "space_group": "P6_3/mcm", "share_of_atoms": 0.4, "formation_energy_eV_per_atom": -1.155, "structure_is_from": "the Materials Project"}], "energy_above_that_mixture_meV_per_atom": 17}, "structure": {"cell": {"a": 9.885, "c": 7.716}, "sites": [["Ba", "4d", "1/3", "2/3", 0], ["Sr", "6g", 0.2523, 0, 0.25], ["Bi", "6g", 0.6147, 0, 0.25]], "relaxed_in": "r²SCAN+rVV10", "before_relaxation": {"source": "a calculated one, made by putting other elements into a structure from the Materials Project or the Crystallography Open Database and relaxing it with the learned potential PET-OMat", "space_group": "P6_3/mcm", "cell": {"a": 9.975, "c": 7.937}, "sites": [["Ba", "4d", "1/3", "2/3", 0], ["Sr", "6g", 0.2517, 0, 0.25], ["Bi", "6g", 0.6137, 0, 0.25]]}}, "notes_on_the_results": {"notes": ["The relaxed crystal is itself among the listed phases, one from Alexandria.", "The magnetic order is undecided, since a rougher run with opposed spins, which are slight within the atomic spheres, ended near or below parallel spins and wasn't followed up. DFT often gives a metal weak moments that the real one lacks, so this one's may not be real.", "It has no gap, as the valence and conduction bands overlap, by at least 0.43 eV.", "With spin–orbit coupling it has no gap, as the valence and conduction bands, of both spins together, overlap by at least 0.22 eV. Without it there is none, as they overlap by at least 0.43 eV. The two overlaps come from different k-points, so a change in them needn't all be the coupling's."]}, "run_times": {"relaxation_and_ground_state": ["The learned potential PET-MAD, first guess at the structure, which DFT may not use (16 atoms): 15 s on 4 vCPUs (AMD EPYC).", "Our DFT code, r²SCAN+rVV10 single point, 2 runs (16 atoms): 17 s (80 k-points, light settings) and 25 s (3×3×3 k-mesh, spin-polarised) on 4 vCPUs (AMD EPYC).", "Our DFT code, r²SCAN+rVV10 single point, 7 runs (spin-polarised, light settings): from 8 s (16 atoms, 80 k-points) to 21 s (32 atoms, 40 k-points) on 16 vCPUs (AMD EPYC), summing to 1.7 min.", "Our DFT code, r²SCAN+rVV10 relaxation, 5 runs (16 atoms): from 13 s (175 k-points, 2 steps) to 26 s (80 k-points, spin-polarised, 5 steps) on 16 vCPUs (AMD EPYC), summing to 1.7 min.", "Our DFT code, r²SCAN+rVV10 single point with band energies, 3 runs (16 atoms, 175 k-points, spin-polarised): from 29 s (bands at 14 k-points) to 51 s (bands at 64 k-points) on 16 vCPUs (AMD EPYC), summing to 1.9 min.", "Our DFT code, r²SCAN+rVV10 single point with density of states (16 atoms, 36 k-points, 288-point k-mesh for the density of states, spin-polarised): 26 s on 16 vCPUs (AMD EPYC).", "Our DFT code, r²SCAN+rVV10+SOC single point with density of states (16 atoms, 36 k-points, 288-point k-mesh for the density of states): 65 s on 16 vCPUs (AMD EPYC).", "Our DFT code, r²SCAN+rVV10+SOC single point with band energies (16 atoms, 36 k-points, bands at 14 k-points): 54 s on 16 vCPUs (AMD EPYC).", "Together these used 2.1 vCPU-hours."]}}